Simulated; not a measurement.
{"subject": "Diffusion of one Ru adatom on one layer of pseudomorphic Mo on Ru(0001)", "series": ["Adatoms on one layer of pseudomorphic Mo on Ru(0001), in which the adatom changes", "Ru adatoms on Ru(0001), with a pseudomorphic cap beneath them, in which the cap changes"], "substrate": "The cell has Mo₁₆Ru₄₈ and one adatom, in 10.79 × 10.79 Å at 60°, and is 21.9 Å high. It was cut from the hcp crystal (a = 2.697 Å in r²SCAN+rVV10, and r²SCAN+rVV10's c/a of 1.577), with close-packed rows along x, and its lowest 32 atoms are held. The added element's arrangement is a chosen model, begun on the sites that continue the metal's own stacking, and wasn't compared with others, such as mixed, clustered or misfitted ones. The clean slab was relaxed in each semilocal method, also from one random shake, which found nothing lower by over 0.02 eV. No other reconstruction was tried, whatever the real face does.", "method": {"r²SCAN+rVV10": "Plane-wave PAW in the DFT code, with a cutoff of 450 eV (the middle of a smooth one), 3 × 3 k-points centred on Γ, Gaussian smearing of 0.15 eV extrapolated to zero, and a dipole correction. Sites and saddles were run without spin, unless a test of each found a lower magnetic state. Each site and saddle is converged to 0.03 eV/Å on DFT's own forces, and each saddle's DFT curvature along its path is negative or nearly zero, unless a doubt says otherwise. Forces had an SCF tolerance of 1e-6 eV an atom, which is looser than the default. Each energy had the default, and the program's search for lower electronic states.", "PBEsol": "Converged in the same way at its own lattice constant (-0.2%), with a cutoff of 420 eV. Its points began at r²SCAN+rVV10's, and it had no search of its own for other sites or paths.", "RPBE": "Converged in the same way at its own lattice constant (+1.4%), with a cutoff of 420 eV. Its points began at r²SCAN+rVV10's, and it had no search of its own for other sites or paths.", "search": "The learned potential PET-MAD-S v1.6.0 and then PET-OMat-S v1.0.0, corrected to this case's 12 r²SCAN+rVV10 points, proposed the structures. From 6 unlike places it found 1 site and traced 1 path between sites, and 1 exchange with one surface atom, of which DFT followed the lowest if it came within about 0.6 eV of the hops. Every energy here is DFT's, but which sites a saddle joins, and the stability of each point in other directions, rest on that corrected potential. An exchange that DFT didn't follow can still end far below the adatom's lowest site.", "left_out": "The energies have no zero-point or thermal part, and no spin–orbit coupling. The cell is neutral, and the surface has no defects but those named."}, "known_errors": ["No measurement on a strained, capped, alloyed or partly covered metal was compared. Against 87 measured barriers on flat faces, mostly of metals, r²SCAN+rVV10's median error is 26% (0.08 eV), more often too high than too low, which misses our mark of 20%. Between cases that share an adatom or a substrate and differ by over 0.1 eV, it has the right order in 169 of 186 pairs, with a mean error of 47% of the mean difference. The measurements have errors too, and those of different laboratories sometimes differ severalfold. On the 67 that all three have, the median errors are 25% in r²SCAN+rVV10, 26% in PBEsol and 19% in RPBE.", "Against 26 measured adsorption energies of metal atoms, nearly all on metals, r²SCAN+rVV10's median error is 26% (0.53 eV; always guessing the measured median gives 15%), and it binds too strongly in 21. That misses our mark of 10%.", "A harder search from other starts, begun on another potential, was made for 24 random cases of this sort. It changed none of 31 barriers by over 0.03 eV, and 2 more had a value in only one of the searches. Rearranged structures are only met by chance, and it met one over 0.1 eV below the usual search's lowest in 1 of those cases. In one its lowest site was 1.6 eV (20%) higher.", "In 15 random cases on flat metals, two more layers with a finer k-mesh and more vacuum changed barriers by a mean of 0.01 eV (2% of their mean size) and at most 0.03 eV, and adsorption energies by a mean of 0.04 eV (1% or less of their mean size) and at most 0.14 eV. In 1 case the larger cell gave no barrier. In one more the two cells' lowest sites were unlike structures, 2.8 eV apart.", "In 11 random cases on flat metals, a wider cell changed barriers by a mean of 0.01 eV (3% of their mean size) and at most 0.07 eV, and adsorption energies by a mean of 0.04 eV (1% of their mean size) and at most 0.11 eV. In one more the two cells' lowest sites were unlike structures, 1.1 eV apart."], "meanings": "An adsorption energy is from the clean slab and the free atom, and is negative where the atom binds. A barrier for hopping is the highest saddle on the lowest route that was found from the adatom's lowest site to a copy of it, less that site's energy. A structure counts as rearranged, and not as a site, if an atom of the slab has left its place, or if the adatom lies over 2 Å below where it would touch the slab from above (by covalent radii).", "energies_eV": {"barrier for hopping, in the easiest direction": {"r²SCAN+rVV10": 0.426, "PBEsol": 0.458, "RPBE": 0.425}, "adsorption energy": {"r²SCAN+rVV10": -6.308, "PBEsol": -7.248, "RPBE": -5.8}}, "agreement_between_methods": ["The barrier for hopping spans 0.033 eV among these 3 methods, or 8% of their mean size.", "The adsorption energy spans 1.448 eV among these 3 methods, or 22% of their mean size.", "They agree on the sign of each energy that more than one of them gives."], "rates_per_second": {"about": "At 25, 100, 250 and 400 °C, for crossing one copy of that saddle from the site that its barrier counts from, by transition-state theory with no tunnelling or recrossing. Every method takes r²SCAN+rVV10's prefactors, which treat the adatom alone, on a held slab, as a quantum harmonic oscillator. The prefactors haven't been checked against measurements, and an error of 0.1 eV in a barrier changes a rate 49-fold at 25 °C and 5.6-fold at 400 °C.", "hopping, in the easiest direction": {"prefactor": "2.8e12, 2.8e12, 2.8e12, 2.8e12 (from vibrations of 2.9, 2.9 and 7.0 THz at the site, and 3.2 and 6.7 THz across the saddle)", "r²SCAN+rVV10": "1.8e5, 5.0e6, 2.2e8, 1.8e9", "PBEsol": "5.1e4, 1.8e6, 1.1e8, 1.0e9", "RPBE": "1.8e5, 5.1e6, 2.3e8, 1.8e9", "fastest_over_slowest": "3.6, 2.8, 2.1, 1.8"}}, "routes_in_r²SCAN+rVV10": {"barrier for hopping, in the easiest direction": "Routes of this height span the whole plane. On the corrected potential one of them has 1 move, of 2.7 Å, and advances by (-2.7, 0.0) Å."}, "sites_and_saddles_in_r²SCAN+rVV10": {"lowest site": {"place": "an hcp hollow (above an atom of the second layer)", "nearest_neighbours_A": "3 Mo at 2.41", "height_over_the_clean_slab's_outermost_atom_A": 1.79, "most_displaced_atom_of_the_slab": "Mo, by 0.08 Å", "adatom's_Bader_charge_e": -0.54, "adatom's_Hirshfeld_moment_muB": 0.0, "change_in_the_work_function_eV": -0.33, "atoms_around_the_adatom_A": "Ru 0.00 0.00 0.00; Mo 1.42 -0.82 -1.77; Mo 0.00 1.64 -1.77; Mo -1.42 -0.82 -1.77; Mo 2.65 1.53 -1.76; Mo 0.00 -3.06 -1.76; Mo -2.65 1.53 -1.76; Ru 0.00 0.00 -3.95"}, "saddle of the hop": {"energy_over_the_lowest_site_eV": 0.426, "place": "0.4 Å from an fcc hollow (above no atom of the second layer)", "nearest_neighbours_A": "1 Mo at 2.33, 2 Mo at 2.48", "height_over_the_clean_slab's_outermost_atom_A": 1.8, "most_displaced_atom_of_the_slab": "Mo, by 0.29 Å", "adatom's_Bader_charge_e": -0.56, "adatom's_Hirshfeld_moment_muB": 0.0, "change_in_the_work_function_eV": -0.3, "adatom's_rough_share_of_the_motion_along_the_path": 0.73, "atoms_around_the_adatom_A": "Ru 0.00 0.00 0.00; Mo 0.00 -1.42 -1.85; Mo 1.32 1.19 -1.73; Mo -1.32 1.19 -1.73; Mo 2.67 -1.10 -1.74; Mo -2.68 -1.10 -1.74; Mo 0.00 3.53 -1.82"}}, "clean_surface": {"work_function_eV": {"r²SCAN+rVV10": 5.16, "PBEsol": 5.09, "RPBE": 4.75}, "top_layer's_d_band_centre_from_the_Fermi_level_eV": {"r²SCAN+rVV10": {"Mo": -0.0}}}, "free_atom": {"moment_muB": {"r²SCAN+rVV10": 4.0, "PBEsol": 4.0, "RPBE": 4.0}}, "run_times": ["r²SCAN+rVV10 relaxation of a bulk metal in the DFT code (2 atoms): 12 s on 8 vCPUs (AMD EPYC).", "r²SCAN+rVV10 relaxation of a clean slab (64 atoms): 335 s on 16 vCPUs (AMD EPYC).", "search for sites and paths on the learned potential PET-MAD-S v1.6.0 (65 atoms): 183 s on 8 vCPUs (AMD EPYC).", "r²SCAN+rVV10 single points that steer the search in the DFT code, 3 runs (65 atoms): 30 to 255 s each on 16 vCPUs (AMD EPYC).", "search for sites and paths on the learned potential PET-OMat-S v1.0.0, corrected to the DFT points so far, 4 runs (65 atoms): 47 to 259 s each on 8 vCPUs (AMD EPYC, Intel Xeon).", "r²SCAN+rVV10 points that settle a minimum, and its search for lower states, in the DFT code (65 atoms): 381 s on 16 vCPUs (AMD EPYC).", "r²SCAN+rVV10 points that settle a saddle, and its search for lower states, in the DFT code (65 atoms): 449 s on 16 vCPUs (AMD EPYC).", "r²SCAN+rVV10 single point of a clean slab, with the search for lower states, in the DFT code (64 atoms): 490 s on 16 vCPUs (AMD EPYC).", "r²SCAN+rVV10 states of a free atom in the DFT code (1 atoms): 40 s on 8 vCPUs (AMD EPYC).", "r²SCAN+rVV10 single points for the adatom's vibrations in the DFT code, 2 runs (65 atoms): 243 to 245 s each on 16 vCPUs (AMD EPYC).", "PBEsol relaxation of a bulk metal in the DFT code (2 atoms): 8 s on 8 vCPUs (AMD EPYC).", "PBEsol relaxation of a clean slab, 2 runs (64 atoms): 15 to 205 s each on 16 vCPUs (AMD EPYC).", "PBEsol single point of a clean slab, with the search for lower states, in the DFT code (64 atoms): 226 s on 16 vCPUs (AMD EPYC).", "PBEsol states of a free atom in the DFT code (1 atoms): 14 s on 8 vCPUs (AMD EPYC).", "PBEsol points that settle a minimum, and its search for lower states, in the DFT code (65 atoms): 162 s on 16 vCPUs (AMD EPYC).", "PBEsol points that settle a saddle, and its search for lower states, in the DFT code (65 atoms): 219 s on 16 vCPUs (AMD EPYC).", "RPBE relaxation of a bulk metal in the DFT code (2 atoms): 8 s on 8 vCPUs (AMD EPYC).", "RPBE relaxation of a clean slab, 2 runs (64 atoms): 20 to 212 s each on 16 vCPUs (AMD EPYC).", "RPBE single point of a clean slab, with the search for lower states, in the DFT code (64 atoms): 190 s on 16 vCPUs (AMD EPYC).", "RPBE states of a free atom in the DFT code (1 atoms): 16 s on 8 vCPUs (AMD EPYC).", "RPBE points that settle a minimum, and its search for lower states, in the DFT code (65 atoms): 210 s on 16 vCPUs (AMD EPYC).", "RPBE points that settle a saddle, and its search for lower states, in the DFT code (65 atoms): 245 s on 16 vCPUs (AMD EPYC)."]}